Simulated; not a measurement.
{"formula": "ZnS", "space_group": "P6_3mc", "property": "point defect", "of": {"defect": "P on S's site", "site": ["S", "2b", "1/3", "2/3", 0.8751]}, "method": {"name": "r²SCAN supercell at one k-point, searched from several starting structures in PBEsol, corrected for its size, and set against HSE06's band edges", "program": "VASP 6.6.1, with our DFT code for the band edges and the permittivity, and pydefect 0.10.1 for the correction", "known_error": "Twenty-four acceptors' levels were 0.26 eV from measured ones on average, and mostly too deep, and localised holes were up to 0.8 eV too deep; formation energies were 0.5 eV off for Schottky and Frenkel pairs, nearly all in halides, and a like calculation of neutral oxygen vacancies was 0.8 eV off."}, "notes": ["The remaining notes are on the crystal's structure and ground state.", "The gap in r²SCAN is typically 20 to 30% too narrow, by our tests."], "caution": "Some of these results are doubtful; see the notes after them.", "values": {"host_band_gap_eV": 3.38, "stable_charges": [1, 0, -1], "transition_levels": [{"charges": "+1/0", "above_valence_band_eV": null, "below_conduction_band_eV": null}, {"charges": "0/-1", "above_valence_band_eV": 1.13, "below_conduction_band_eV": 2.25, "kind": "hole localised at the defect"}], "formation_energy_with_fermi_level_at_valence_band_top_eV": {"+1": 0.99, "0": 1.19, "-1": 2.33}, "formation_energy_with_fermi_level_in_mid_gap_eV": 0.64, "growth_for_these_energies": {"favours_the_defect": "most", "chemical_potentials_from_elements_at_0_K_eV": {"P": -0.4, "S": -1.77}, "in_equilibrium_with": ["solid ZnP₂ from the Materials Project", "solid Zn₃P₂ from the Materials Project"]}, "unpaired_electrons": {"+1": 0, "0": 1, "-1": 0}}, "measured": ["Measured on ZnS (phase not stated): defect level above the valence band 550 meV, or 0.55 eV (for P, acceptor).", "Measured on ZnS (phase not stated): defect level above the valence band 550 meV (for P, acceptor)."], "structure": {"cell": {"a": 3.811, "c": 31.137}, "sites": [["Zn", "2a", 0, 0, 0], ["Zn", "2a", 0, 0, 0.2002], ["Zn", "2b", "1/3", "2/3", 0.1001], ["Zn", "2b", "1/3", "2/3", 0.4001], ["Zn", "2b", "1/3", "2/3", 0.8001], ["S", "2a", 0, 0, 0.0749], ["S", "2a", 0, 0, 0.2751], ["S", "2b", "1/3", "2/3", 0.1752], ["S", "2b", "1/3", "2/3", 0.475], ["S", "2b", "1/3", "2/3", 0.8751]], "relaxed_in": "r²SCAN", "starting_structure": "a measured one from the Crystallography Open Database"}, "ground_state": {"method": "r²SCAN", "program": "our DFT code", "energy_above_hull_meV_per_atom": 0, "magnetic_order": "none"}, "notes_on_the_results": {"notes": ["Charges from +1 to −1 were calculated, in a supercell of 180 atoms whose images lie 11.4 Å apart. There, at one mean-value k-point, away from Γ, VASP relaxed twelve defect structures with PBEsol, and then, with r²SCAN, the best at each charge that the defect held. A relaxation stops, often at its first step in the second functional, once it is predicted to gain under 4 meV more in the first or 8 meV in the second, and that gain is counted. One that runs out of steps may have up to 50 meV left. The size correction (after Kumagai and Oba) uses a static permittivity of 8.5 to 8.6 by axis. Of three sites it is on the one that is lowest at a charge of −1, by 0.00 and 0.02 eV in PBEsol. Its other charges were started only there, and on another site its levels may differ. Of the five sites that S has, only three were calculated.", "Aligned by the mean electrostatic potential, HSE06's valence-band top lies 0.46 eV below r²SCAN's, and its conduction-band bottom 0.20 eV above r²SCAN's, whose gap is 2.72 eV with the supercell's settings. Unless it is said below, a deep level stays put while those edges move, so its depth changes by that edge's shift.", "The level (+1/0) isn't settled, since if the localised hole comes out too deep, it comes out too near the valence band. The crossing (+1/−1) doesn't depend on that, and lies 0.67 eV above the valence-band top. At the level (0/−1) the hole is localised on and around one P (one with 4 Zn neighbours). Its energy is taken from the orbital that it empties, in the distorted cell with that orbital filled, since r²SCAN would spread it out, and moves with the valence-band top from r²SCAN to HSE06. In our tests holes that spread this far over their neighbours came out 0.2 to 0.3 eV too deep in a cell of the usual size.", "At a charge of −1, it has 4 Zn at 2.26 Å, where S had 4 Zn at 2.33 Å. At a charge of +1, it has 1 S at 2.24 Å and 3 Zn at 2.29 to 2.33 Å, where S had 4 Zn at 2.33 Å (of which 1 Zn is now 3.28 Å away), and lies 0.7 Å off the site, and one S atom has moved 0.9 Å towards the defect's site. At a charge of 0 the defect has the localised hole. 34% of its orbital is on one P, with 14% on one Zn and 14% in all on two S nearby. The P's 4 bonds to Zn, of 2.26 Å, lengthen by between 0.04 and 0.21 Å.", "The following capture's numbers are only for information, and aren't settled, since the carrier is loosely trapped, and in GaN such a one's emission came out 0.8 eV too low. At a charge of 0 the defect can capture an electron from the conduction-band bottom, which frees 2.25 eV. The atoms then move, by 4.3 amu^½ Å in mass-weighted distance, and give 0.43 eV to phonons, so the emission peaks at 1.82 eV. Of that relaxation, 0.05 eV is the correction for the cell's size, mostly for the ions' polarisation beyond it. The motion and its forces are only those within the cell. By the forces that set off that motion, the phonons' mean energy is 34 meV, and so the Huang–Rhys factor is 13. That makes the band 0.28 eV wide at half its height in the cold, and 0.38 eV at 300 K. The two states' parabolas cross 1.9 eV up, which is the classical barrier to capture without light. Any error in HSE06's gap passes into these energies.", "These numbers aren't settled, and are only for information. Counted from the valence-band top, the runs put the level (+1/0) at 0.20 eV.", "With the Fermi level less than 1.06 eV below the conduction-band bottom its energy is below zero, so it would form until it had pushed the Fermi level back.", "Only the nearest neighbours are listed, so longer bonds may be left out. HSE06 often makes so wide a gap too narrow, by a few tenths of an eV or, in the widest, by over 2 eV, so levels may lie further from one edge or both than is given, and one just inside the true gap may be missed. The edges' error also passes into the formation energies of charged states, and of those with a shallow or localised carrier.", "Another form of this crystal is 1 meV per atom lower, so this one may be unstable to a distortion that this supercell can't hold."]}, "run_times": {"this_property": ["Our DFT code, r²SCAN single point (20 atoms, 36 k-points): 9 s on 4 vCPUs (AMD EPYC).", "Our DFT code, HSE06 single point (20 atoms, 36 k-points): 36 s on 16 vCPUs (AMD EPYC).", "Our DFT code, r²SCAN single point with band energies (20 atoms, 64 k-points, bands at 4 k-points): 15 s on 4 vCPUs (AMD EPYC).", "Our DFT code, r²SCAN DFPT Γ-point phonons, permittivity and Born charges with their ground state (20 atoms, 49 k-points, further k-points of its own for the field's response): 92 s on 16 vCPUs (AMD EPYC).", "pydefect, finite-size charge corrections, 16 runs: 2 to 5 s each on 4 vCPUs, summing to 57 s.", "Its runs, timed or not, include those on the perfect crystal, and any on an element, but not those behind its hull of competing phases."]}}